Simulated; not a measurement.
{"formula": "V4PdPt5", "space_group": "P4/mmm", "property": "electric field gradients and quadrupole couplings", "method": {"name": "r²SCAN", "program": "dft", "known_error": "These runs use the DFT code's usual PAW data, as the ground state did."}, "notes": ["The gradients are for atoms at rest. Vzz is the tensor's principal value of largest size. A coupling is the size of eQVzz/h, for the isotope's tabulated quadrupole moment Q (Stone, IAEA, INDC(NDS)-0833, 2021). A site's number counts its element's sites in the structure's order.", "Spin–orbit coupling is left out, which can move the gradients at and beside Pt. In our tests it moved some heavy elements' by next to nothing, and Bi's in Bi₂Se₃ by over half.", "The gradients are those of the magnetic state, whose order, uneven filling of the orbitals or slight distortion can give a site a gradient or an asymmetry that the structure's symmetry forbids. Where it makes a site's atoms differ, the largest is given. An NQR line leaves out the hyperfine field of that order, which would split it."], "caution": "Some of these results are doubtful; see the notes after them.", "values": {"sites": {"V1": {"Vzz_1e21_V_per_m2": 1.71, "asymmetry": 0.0, "isotope": "51V", "quadrupole_coupling_size_MHz": 2.15, "highest_NQR_line_MHz": 0.46}, "V2": {"Vzz_1e21_V_per_m2": 2.48, "asymmetry": 0.0, "isotope": "51V", "quadrupole_coupling_size_MHz": 3.12, "highest_NQR_line_MHz": 0.668}, "Pd": {"Vzz_1e21_V_per_m2": null}, "Pt1": {"Vzz_1e21_V_per_m2": -3.23, "asymmetry": 0.0, "Vzz_axis": "along c"}, "Pt2": {"Vzz_1e21_V_per_m2": 6.26, "asymmetry": 0.0, "Vzz_axis": "along c"}, "Pt3": {"Vzz_1e21_V_per_m2": -2.55, "asymmetry": 0.0, "Vzz_axis": "along c"}}}, "structure": {"cell": {"a": 2.716, "c": 19.48}, "sites": [["V", "2g", 0, 0, 0.2023], ["V", "2g", 0, 0, 0.4006], ["Pd", "1a", 0, 0, 0], ["Pt", "1d", 0.5, 0.5, 0.5], ["Pt", "2h", 0.5, 0.5, 0.1081], ["Pt", "2h", 0.5, 0.5, 0.3014]], "relaxed_in": "r²SCAN", "starting_structure": "a calculated one from the Alexandria database"}, "ground_state": {"method": "r²SCAN", "program": "dft", "energy_above_hull_meV_per_atom": 37, "magnetic_order": "antiferromagnetic"}, "notes_on_the_results": {"notes": ["In 10²¹ V/m², Vzz comes out as +0.01 (asymmetry 0.00) at Pd. That isn't given as a value, since it changes much with the k-points.", "At Pt2, a coarser mesh of k-points changes the gradient by 11%.", "By Löwdin's projections in the DFT code, Pt1's d orbitals hold 8.88 electrons, and dxy + dx²−y² − (dxz + dyz)/2 − dz² is −0.03, with z along the axis of Vzz; Pt2's d orbitals hold 8.92 electrons, and dxy + dx²−y² − (dxz + dyz)/2 − dz² is −0.01, with z along the axis of Vzz; Pt3's d orbitals hold 8.87 electrons, and dxy + dx²−y² − (dxz + dyz)/2 − dz² is −0.02, with z along the axis of Vzz. These counts move charge from anions to cations, so they compare only between sites with like neighbours, and to about 0.03 electron. A positive imbalance makes Vzz more positive, but uneven p orbitals, which aren't counted, often outweigh it.", "The gradient at Pt1, Pt2 and Pt3 is what is left of large parts that cancel.", "At V1 and V2, a coarser mesh of k-points may change the gradient by up to a quarter, or by 0.04 × 10²¹ V/m² where it is small.", "We haven't compared a gradient at Pt1, Pt2 and Pt3 with measurement, so the known error doesn't cover it.", "The remaining notes are on the crystal's structure and ground state.", "Only some starts reach its moments, and DFT often gives such a metal moments that the real one lacks, so this one's may not be real."]}, "run_times": {"this_property": ["r²SCAN single point with electric field gradients (20 atoms, 648 k-points, spin-polarised): 1.8 min on 16 vCPUs (Intel Xeon).", "r²SCAN single point with electric field gradients on a coarser k-mesh as a check (20 atoms, 324 k-points, spin-polarised): 3.8 min on 4 vCPUs (Intel Xeon).", "r²SCAN single point (20 atoms, 324 k-points, spin-polarised): 58 s on 16 vCPUs (AMD EPYC).", "Together these used 59 vCPU-minutes."]}}